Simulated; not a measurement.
{"formula": "Pa2SI8", "space_group": "C2/m", "property": "orbital make-up of the electronic states", "method": {"name": "r²SCAN+rVV10, with Löwdin's projections of the states", "program": "our DFT code", "known_error": "In our tests on 61 crystals, our DFT code and VASP agreed within 0.05 eV on a centre and 1 point on a share nine times in ten, but another choice of orbitals often changes a share by 10 to 60% of itself, and typically moves a centre by 0.1 eV, or by 0.3 for an early metal's d and 0.7 for a metal's p."}, "notes": ["Our DFT code projects the states on free atoms' orbitals, made orthogonal by Löwdin's method, and our own script averages over energy, so counts and shares are approximate.", "A shell's centre is the mean energy of the middle 80% of its filled states, over all its element's atoms, and its marks are the means around their 10% and 90% points. Its count includes its share of the bonds, so a formally empty shell has one too.", "Energies are from the valence-band top, and states are counted down to −12 eV, or −17 for Pa 6d, S 3p and I 5p. A shell may have gaps between its marks, so its centre is a mean and needn't be a level. Weight in a distant band can pull a mark far out, and the centre too.", "In reality the 5f states of Pa are much changed by spin–orbit coupling and by correlation, which are left out, so their figures are only a rough guide.", "The shares of the highest filled and the lowest empty state are means over any states that are degenerate with them. Those within 0.3 eV can differ, since a flatter band nearby can outweigh that state.", "The rest of the states lies in shells that aren't named, such as most elements' outer s, or in no orbital, as between the atoms. Most metals' empty p shells aren't projected on, so their neighbours' counts and shares take in part of that weight.", "The d shell of Pa is wide enough to take in part of the neighbours' states, so its weight in the filled states can be too high.", "These states are calculated without spin–orbit coupling, which would split I 5p.", "The remaining notes are on the crystal's structure and ground state.", "Few compounds of Pa have been made, so a missing competing phase is likelier than usual.", "Where empty 5f levels set the gap, that in r²SCAN+rVV10 can be far narrower than a hybrid functional's, and we haven't tested it against measurement.", "With spin–orbit coupling a gap in r²SCAN+rVV10 is usually too narrow, so it needn't be nearer the real one than the gap without."], "caution": "The crystal's structure or ground state is in some doubt; see the notes after the results.", "values": {"filled_shells": {"Pa 6d": {"electrons_per_atom": 2.8, "centre_eV": null, "lower_mark_eV": null, "upper_mark_eV": -1.3}, "Pa 5f": {"electrons_per_atom": 1.7, "centre_eV": -1.16, "lower_mark_eV": -2.4, "upper_mark_eV": -0.5}, "S 3p": {"electrons_per_atom": 4.3, "centre_eV": -2.02, "lower_mark_eV": -3.5, "upper_mark_eV": -0.7}, "I 5p": {"electrons_per_atom": 5.1, "centre_eV": -1.53, "lower_mark_eV": -2.8, "upper_mark_eV": -0.5}}, "shares_within_0.3_eV_of_the_valence_band_top_percent": {"I 5p": 89, "S 3p": 5, "Pa 5f": 5, "Pa 6d": 1, "the rest": 1}, "shares_within_0.3_eV_of_the_conduction_band_bottom_percent": {"Pa 5f": 95, "I 5p": 2, "Pa 6d": 2, "the rest": 1}, "shares_of_the_highest_filled_state_percent": {"I 5p": 93, "S 3p": 6, "Pa 5f": 1}, "shares_of_the_lowest_empty_state_percent": {"Pa 5f": 89, "Pa 6d": 7, "I 5p": 2, "the rest": 2}}, "structure": {"cell": {"a": 12.437, "b": 9.806, "c": 8.636, "beta": 93.39}, "sites": [["Pa", "4i", 0.0877, 0, 0.7415], ["S", "2a", 0, 0, 0], ["I", "4i", 0.1486, 0, 0.4006], ["I", "4i", 0.3086, 0, 0.8587], ["I", "8j", 0.0797, 0.2944, 0.7284]], "relaxed_in": "r²SCAN+rVV10", "starting_structure": "a calculated one from the Alexandria database"}, "ground_state": {"method": "r²SCAN+rVV10", "program": "our DFT code", "energy_above_hull_meV_per_atom": 72, "magnetic_order": "none"}, "notes_on_the_results": {"notes": ["Part of Pa 6d lies far down, among the s bands, which pull its lower mark down to −11.7 eV, and can pull its centre too, which comes out at −3.51 eV, so neither is given as a value.", "The remaining notes are on the crystal's structure and ground state.", "The crystal's relaxation moved far from the starting structure."]}, "run_times": {"this_property": ["Our DFT code, r²SCAN+rVV10 single point with density of states (11 atoms, 48 k-points, 448-point k-mesh for the density of states): 1.7 min on 16 vCPUs (Intel Xeon)."]}}